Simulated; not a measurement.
{"formula": "Ba2La4Ti5O18", "space_group": "R3m", "property": "band gap", "method": {"name": "HSE06, without phonons or spin–orbit coupling, but for the values that name the coupling", "program": "dft", "known_error": "In our tests on 25 oxides of early transition metals to which it gave 2 to 4 eV, HSE06 missed the measured gap, mostly an edge of absorption, by 0.4 eV on average, and was usually too wide."}, "values": {"band_gap_eV": 3.92, "gap_type": "direct", "valence_top_at": "Γ", "conduction_bottom_at": "Γ", "least_direct_gap_eV": 3.92, "band_gap_with_spin_orbit_eV": 3.91}, "structure": {"cell": {"a": 5.572, "c": 40.297}, "sites": [["Ba", "3a", 0, 0, 0], ["Ba", "3a", 0, 0, 0.4492], ["La", "3a", 0, 0, 0.1752], ["La", "3a", 0, 0, 0.2725], ["La", "3a", 0, 0, 0.7225], ["La", "3a", 0, 0, 0.8988], ["Ti", "3a", 0, 0, 0.087], ["Ti", "3a", 0, 0, 0.3617], ["Ti", "3a", 0, 0, 0.5371], ["Ti", "3a", 0, 0, 0.6347], ["Ti", "3a", 0, 0, 0.8111], ["O", "9b", 0.1602, 0.8398, 0.2241], ["O", "9b", 0.166, 0.834, 0.0597], ["O", "9b", 0.1664, 0.8336, 0.7821], ["O", "9b", 0.167, 0.833, 0.6134], ["O", "9b", 0.1682, 0.8318, 0.3379], ["O", "9b", 0.1703, 0.8297, 0.5055]], "relaxed_in": "r²SCAN", "starting_structure": "a calculated one from the Materials Project"}, "ground_state": {"method": "r²SCAN", "program": "dft", "energy_above_hull_meV_per_atom": 54, "band_gap_eV": 2.89, "magnetic_order": "none"}, "notes_on_the_results": {"notes": ["The gap with spin–orbit coupling is HSE06's, less the 0.01 eV that the coupling takes from the gap in r²SCAN on this structure."]}, "run_times": {"this_property": ["HSE06 single point with band energies (29 atoms, 32 k-points, bands at 1 k-point): 59 s on 16 vCPUs (AMD EPYC).", "r²SCAN+SOC single point with band energies (29 atoms, 32 k-points, with a search for the band edges over many further k-points): 93 s on 16 vCPUs (Intel Xeon).", "Together these used 41 vCPU-minutes.", "Of these, the runs added for a study of the band edges with spin–orbit coupling (methods run: r²SCAN+SOC) used 25 vCPU-minutes.", "A calculation may also rest on runs that weren't added for it."]}}